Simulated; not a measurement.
{"formula": "BaCaAg10", "space_group": "Pmmm", "property": "orbital make-up of the electronic states", "method": {"name": "r²SCAN, with Löwdin's projections of the states", "program": "our DFT code", "known_error": "In our tests on 61 crystals, our DFT code and VASP agreed within 0.05 eV on a centre and 1 point on a share nine times in ten, but another choice of orbitals often changes a share by 10 to 60% of itself, and typically moves a centre by 0.1 eV, or by 0.3 for an early metal's d and 0.7 for a metal's p."}, "notes": ["Our DFT code projects the states on free atoms' orbitals, made orthogonal by Löwdin's method, and our own script averages over energy, so counts and shares are approximate.", "A shell's centre is the mean energy of the middle 80% of its filled states, over all its element's atoms, and its marks are the means around their 10% and 90% points. Its count includes its share of the bonds, so a formally empty shell has one too.", "Energies are from the Fermi level, and states are counted down to −12 eV, or −17 for Ba 5p. A shell may have gaps between its marks, so its centre is a mean and needn't be a level. Weight in a distant band can pull a mark far out, and the centre too.", "Densities of states are of both spins, and are converged to about 5%, except beside narrow peaks and in dips. Those at the Fermi level are averaged over about 0.1 eV, so beside a steep edge they take in its tail.", "The empty d shells of Ba and Ca are projected on for the shares, and not for the counts.", "The d shells of Ba and Ca are wide enough to take in part of the neighbours' states, so their weight at the Fermi level can be too high.", "These states are calculated without spin–orbit coupling, which would split Ba 5p."], "caution": "Some of these results are doubtful; see the notes after them.", "values": {"filled_shells": {"Ba 5p": {"electrons_per_atom": 6.0, "centre_eV": -14.15, "lower_mark_eV": -14.2, "upper_mark_eV": -14.0}, "Ag 4d": {"electrons_per_atom": 9.9, "centre_eV": -4.91, "lower_mark_eV": -6.1, "upper_mark_eV": -3.7}}, "states_at_the_fermi_level_per_eV_per_atom": 0.36, "mean_states_per_eV_per_atom_in_ranges_from_the_fermi_level": {"−1.5 to 0 eV": 0.27, "−0.3 to 0 eV": 0.33, "0 to 0.3 eV": 0.39, "0 to 1.5 eV": 0.47}, "shares_at_the_fermi_level_percent": {"Ba 5d": 17, "Ag 4d": 10, "Ca 3d": 9, "the rest": 63}, "states_at_the_fermi_level_per_eV_per_atom_of_its_element": {"Ba 5d": 0.75, "Ca 3d": 0.4, "Ag 4d": 0.044}}, "structure": {"cell": {"a": 4.628, "b": 5.704, "c": 9.862}, "sites": [["Ba", "1a", 0, 0, 0], ["Ca", "1g", 0, 0.5, 0.5], ["Ag", "1d", 0.5, 0, 0.5], ["Ag", "1f", 0.5, 0.5, 0], ["Ag", "2q", 0, 0, 0.3426], ["Ag", "2r", 0, 0.5, 0.1802], ["Ag", "4v", 0.5, 0.2533, 0.2568]], "relaxed_in": "r²SCAN", "starting_structure": "a calculated one from the Alexandria database"}, "ground_state": {"method": "r²SCAN", "program": "our DFT code", "energy_above_hull_meV_per_atom": 2, "magnetic_order": "none"}, "notes_on_the_results": {"notes": ["Within 1.5 eV of the Fermi level the density of states, per eV and atom and averaged over about 0.1 eV, is highest (0.54) at +0.95 eV. Within 1.5 eV of the Fermi level it is lowest (0.21) at −1.45 eV.", "The rest of the states lies in shells that aren't named, such as most elements' outer s, or in no orbital, as between the atoms. At the Fermi level it is so large that the named shells are a poor description. Most metals' empty p shells aren't projected on, so their neighbours' counts and shares take in part of that weight."]}, "run_times": {"this_property": ["Our DFT code, r²SCAN single point with density of states, 2 runs (12 atoms, 192 k-points, 1,176-point k-mesh for the density of states): 34 to 44 s each on 16 vCPUs (AMD EPYC).", "Of these, the runs added for the analysis of the shells (methods run: r²SCAN) used 9.1 vCPU-minutes.", "Of these, the runs added for the analysis of the Fermi level (methods run: r²SCAN) used 12 vCPU-minutes.", "A calculation may also rest on runs that weren't added for it."]}}